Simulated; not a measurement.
{"formula": "LiCrGe2O6", "space_group": "P2_1/c", "property": "relaxed structure and ground state", "method": {"name": "RPBE", "program": "dft", "in_general": "The crystal is relaxed with density functional theory in a plane-wave PAW code, using RPBE, a GGA functional, with spin. DFT starts from a learned potential's guess (PET-MAD or PET-OMat) where that lies near the starting structure, and from the starting structure too where the guess goes far. A few collinear magnetic orders are tried wherever a moment survives, and the relaxation keeps the starting symmetry unless such an order lowers it. All this is at 0 K, for perfectly ordered crystals, without zero-point energy, spin–orbit coupling, a Hubbard U or long-range dispersion forces."}, "caution": "Some of these results are doubtful; see the notes after them.", "values": {"volume_Å3_per_atom": 11.65, "density_g_per_cm3": 4.28, "formation_energy_eV_per_atom": -1.657, "band_gap_eV": 1.56, "least_direct_gap_eV": 1.62, "magnetic_order": "ferromagnetic", "net_spin_moment_μB_per_formula_unit": 3.0, "largest_atomic_spin_moment_μB": 2.37}, "structure": {"cell": {"a": 9.755, "b": 8.927, "c": 5.488, "beta": 102.76}, "sites": [["Li", "4e", 0.2476, 0.0073, 0.4695], ["Cr", "4e", 0.2491, 0.6566, 0.4649], ["Ge", "4e", 0.0513, 0.1584, 0.8224], ["Ge", "4e", 0.4535, 0.1568, 0.2209], ["O", "4e", 0.1101, 0.1911, 0.1521], ["O", "4e", 0.1338, 0.5052, 0.2499], ["O", "4e", 0.1389, 0.6668, 0.7462], ["O", "4e", 0.3573, 0.6671, 0.1896], ["O", "4e", 0.3833, 0.2078, 0.4867], ["O", "4e", 0.385, 0.5244, 0.6703]], "relaxed_in": "RPBE", "starting_structure": "a measured one from the Crystallography Open Database", "before_relaxation": {"space_group": "P2_1/c", "cell": {"a": 9.52, "b": 8.719, "c": 5.341, "beta": 103.15}, "sites": [["Li", "4e", 0.2429, 0.0141, 0.4639], ["Cr", "4e", 0.2487, 0.6599, 0.4614], ["Ge", "4e", 0.0542, 0.1584, 0.8246], ["Ge", "4e", 0.4532, 0.1556, 0.2266], ["O", "4e", 0.1129, 0.1891, 0.1577], ["O", "4e", 0.1308, 0.5072, 0.2447], ["O", "4e", 0.1359, 0.6679, 0.7409], ["O", "4e", 0.3573, 0.6675, 0.1841], ["O", "4e", 0.3824, 0.2094, 0.4903], ["O", "4e", 0.3858, 0.5259, 0.6688]]}}, "measured": ["Measured at 295 K: a = 9.520 Å, b = 8.719 Å, c = 5.341 Å and β = 103.15° (Redhammer et al., Acta Crystallographica C, 2008; COD 2016855). The relaxed volume is 8.0% larger. In the measured cell, the relaxed fractional coordinates put every atom within 0.08 Å of its measured place."], "notes_on_the_results": {"notes": ["Relaxed LiCrGe₂O₆: space group P2_1/c, 40 atoms in the primitive cell, 11.65 Å³ per atom, 4.28 g/cm³", "Neighbours: Li has 6 O at 2.09 to 2.55 Å. Cr has 6 O at 1.94 to 2.13 Å [CrO₆ octahedron, angles 79 to 99°]. Ge1 and Ge2 have 4 O at 1.75 to 1.81 Å [GeO₄ tetrahedron, angles 99 to 119°]. O1 has 2 Ge at 1.80 Å (125° apart) and 1 Li at 2.55 Å. O2 has 1 Ge at 1.75 Å, 1 Cr at 1.97 Å and 1 Li at 2.09 Å. O3 and O4 have 1 Ge at 1.80 to 1.81 Å, 2 Cr at 2.03 to 2.13 Å and 1 Li at 2.11 Å. O5 has 2 Ge at 1.79 and 1.80 Å (127° apart) and 1 Li at 2.22 Å. O6 has 1 Ge at 1.75 Å, 1 Cr at 1.94 Å (Ge–O–Cr 147°) and 1 Li at 2.35 Å. The shortest Li–Ge distance is 2.98 Å, Li–Cr 3.08 Å, Ge–Ge 3.19 Å, Cr–Cr 3.21 Å and Cr–Ge 3.28 Å.", "Formation energy: −1.657 eV per atom, from bcc Li (space group Im-3m), antiferromagnetic bcc Cr (space group Im-3m), Ge (space group Fd-3m) and O₂ molecules.", "Magnetism: undecided, since the lowest states are too close to rank with confidence. One has opposed spins and no net moment, and the results here are for another, which is ferromagnetic, with a net moment of 3.00 μB per formula unit (μ₀M = 0.300 T). The moments within atomic spheres, whose radii are about 0.4 of each atom's shortest bond and so grow with it, are Cr 2.37 μB.", "No state is clearly lower than this one, of those found from 15 collinear starts. On the structure relaxed from parallel spins, rougher runs with fewer k-points give the states these energies in meV per Cr, by the share of Cr–Cr pairs that are opposed: none at 3.21 Å, none at 5.58 Å and all at 5.69 Å, −0.3; parallel, 0; none at 3.21 Å, all at 5.58 Å and all at 5.69 Å, +0.2; half at 3.21 Å, none at 5.58 Å and all at 5.69 Å, +0.5; all at 3.21 Å, all at 5.58 Å and all at 5.69 Å, +1.3. With the full k-points, and relaxed only where that promised a gain, the best other state lies 0.3 meV per Cr lower. That is within these runs' error, and here parallel spins are shown. The gap depends on the order: in RPBE and on the same k-points, the other state, with opposed spins and no net moment, has a gap that is 0.12 eV wider. In the rougher runs, an opposed order at +1.6 meV per Cr has a gap in RPBE that is 0.40 eV wider than parallel spins'. The list leaves out further states, from +0.6 up.", "Band gap (RPBE): 1.56 eV, indirect, from a point near k = (0.5, 0.42, 0) to a point near k = (0.38, 0, −0.38). Both edges belong to the majority spin. The least direct gap within one spin is 1.62 eV, at a point near k = (0.38, 0, −0.38). Here k is in the reciprocal axes of the conventional cell."]}, "run_times": {"this_calculation": ["RPBE single point, 8 runs (40 atoms): from 19 s (16 k-points, light settings) to 50 s (16 k-points, spin-polarised, light settings) on 4 vCPUs (Intel Xeon), summing to 4.8 min.", "RPBE single point, 14 runs (spin-polarised): from 7 s (40 atoms, 16 k-points, light settings) to 90 s (40 atoms, 96 k-points) on 16 vCPUs, summing to 6.3 min.", "RPBE relaxation (40 atoms, 24 k-points, spin-polarised, 7 steps): 39 s on 16 vCPUs (AMD EPYC).", "RPBE single point with band energies, 3 runs (40 atoms, 96 k-points, spin-polarised): from 23 s to 57 s (both of those: bands at 27 k-points) on 16 vCPUs, summing to 2.1 min.", "Together these used 2.7 vCPU-hours."]}}